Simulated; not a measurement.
{"formula": "ScAu2In", "space_group": "Fm-3m", "property": "Bader charges", "method": {"name": "r²SCAN, with Bader's analysis of the density", "program": "our DFT code", "known_error": "In our tests on over 100 crystals, our DFT code's and VASP's mean charges of an element differed by 0.01 e in the median, and by about 0.3 e at most, in perchlorates, where our DFT code's match a calculation with all the electrons."}, "notes": ["A Bader charge is not an oxidation state: in a salt it's usually smaller, and in an alloy it also counts how the atoms share the space.", "Our own script averages the atoms' charges, and gives any maximum of the density on a bond between two like atoms of a non-metal or metalloid to those atoms.", "Electrons between the atoms, as in an electride, count as an atom's unless the density has a maximum there.", "The values leave out spin–orbit coupling."], "values": {"mean_charges_e": {"Sc": 1.65, "Au": -1.1, "In": 0.54}, "mean_basin_volumes_Å3": {"Sc": 10.9, "Au": 24.0, "In": 17.6}}, "structure": {"cell": {"a": 6.738}, "sites": [["Sc", "4a", 0, 0, 0], ["Au", "8c", 0.25, 0.25, 0.25], ["In", "4b", 0.5, 0.5, 0.5]], "relaxed_in": "r²SCAN", "starting_structure": "a measured one from the Crystallography Open Database"}, "ground_state": {"method": "r²SCAN", "program": "our DFT code", "energy_above_hull_meV_per_atom": 17, "magnetic_order": "none"}, "run_times": {"this_property": ["Our DFT code, r²SCAN single point with Bader charges (4 atoms, 14×14×14 k-mesh): 6 s on 4 vCPUs (AMD EPYC)."]}}